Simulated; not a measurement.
{"material": "amorphous SiO₂/largely crystalline HfO₂ with an oxide layer of 50% La and 50% Sr", "family": "dipole layers between amorphous silica and largely crystalline hafnia", "design": {"dopant": "La", "codopant": "Sr", "share": 50}, "added_cations_1e14_per_cm2": {"La": 3.63, "Sr": 3.63}, "method": "Learned potentials made this structure. NEP89 quenched the two films, and PET-MAD relaxed them, and then, with every mass set to 25 u, melted the middle of the stack at 5000 K, held it at 3200 K for 4.5 ps, cooled it to 1400 K in 9 ps and then to 100 K, and relaxed it. r²SCAN in our DFT code at 500 eV (PAW, Γ point, dipole correction) then relaxed it for up to 12 steps, towards 0.12 eV/Å. Atoms tagged 0 stayed where the potentials put them, and those tagged 2 moved as one body. The undoped stacks' and crystalline oxides' values were calculated beforehand in our DFT code, with the same PAW files. A threshold shift is the vacuum step of a blank, which is the same stack with a layer of HfO₂, less this stack's.", "check_against_measurements": {"summary": "This method missed its check against measured shifts twice. At first, against the stack with no layer, only three of La, Al, Y, Mg and Sc had the right sign, where four were asked. The blank was brought in after that, and Ti, Ta, Sr and three lanthanides were tried, the last with Y standing in for them in the melt. Differences between layers were then 0.32 V off (root mean square), where 0.25 was allowed and predicting no change gives 0.44. Against the blank, ten of the 11 shifts were too negative, and two of the three measured as positive weren't reproduced. The most negative shift was about twice the largest reported for it, and for the four new elements with negative measured shifts, differences were no better than predicting none. So the check supports a large change's direction, and not its size. Most measured doses are unknown, and two values are inferred from abstracts. The other elements, and the gap, thickness and energy, are unchecked.", "properties": {"threshold shift": {"bar": "missed, with differences between layers 0.32 V off, where 0.25 was allowed and predicting no change gives 0.44, and two of three measured positive shifts not reproduced", "least_change_taken_as_resolved": "0.75 V"}}}, "limits": "There is no silicon channel, gate metal or fixed charge, and the layer was put at the interface by hand. The potentials have no explicit long-range electrostatics. PET-MAD's energies favour large dipoles more than r²SCAN's do, so it probably exaggerates differences between layers. The slab's free faces can set its gap. The melt's height is fixed by an assumed volume for each oxide, which the added thickness mostly repeats.", "zero_of_the_shifts": "The blank only adds HfO₂ to HfO₂, which should shift nothing, yet its vacuum step lies 0.26 ± 0.05 V from that of the stack with no layer, for an unknown cause. So the zero of these shifts is unsure by about that much, and those from the blank were mostly more negative than the measured ones.", "cells": 127, "threshold_shift_V": {"mean": -0.976, "standard_error": 0.083}, "added_thickness_angstrom": {"mean": 2.746, "standard_error": 0.023}, "slab_gap_r2SCAN_plus_HSE06_opening_eV": {"mean": 4.798, "standard_error": 0.049}, "energy_per_cation_from_crystalline_oxide_eV": {"mean": -0.782, "standard_error": 0.03}, "single_cells_shifts_V": [-0.19, -1.47, -2.73, -1.89, -3.1, -1.11, -1.84, -1.12, -1.27, -0.77, -1.87, -1.28, -1.32, -2.47, 0.69, -1.25, -2.23, -1.8, -0.7, 0.46, -1.81, -0.05, 0.54, -0.04, -1.28, 0.41, -2.19, -0.64, -2.15, -1.51, -1.61, -0.33, -3.42, -1.01, -0.33, -2.78, -2.46, -2.44, -0.53, -0.29, -0.42, -0.34, -1.72, 0.1, -0.07, -1.51, -1.25, -0.62, -1.07, -0.61, -2.17, 0.61, -1.52, 2.25, -1.61, -0.58, -2.04, -1.2, -3.13, -0.81, -0.13, -1.41, -1.18, -0.42, -1.87, -0.95, -1.11, -0.85, -1.5, -0.63, -0.31, -0.19, -1.28, 0.05, -1.68, -1.29, -1.76, -1.5, -1.22, -2.12, 0.07, -1.05, -0.94, -0.02, -0.61, -0.9, -0.33, -0.66, -1.25, 0.14, -0.55, 0.28, 0.35, 0.31, -1.03, -2.5, -0.68, -0.61, -0.93, -1.94, -0.99, -0.21, -0.07, 0.75, -1.12, -2.17, -1.38, -0.98, 0.03, 0.13, -1.11, -0.92, -0.16, -1.82, -0.85, -2.04, -1.4, -0.08, -1.23, -1.54, -0.46, 0.83, -2.09, -1.17, -0.4, -0.47, 0.04], "report": "Means over 127 cells, each ± its standard error. Of its oxygens, 45% also bind Si and 58% Hf. Its depths have a standard deviation of 2.0 Å.\nSr: effective coordination number 5.3, with Sr–O bonds of 2.53 Å. Of its oxygens, 57% also bind Si and 49% Hf. Its depths have a standard deviation of 2.3 Å.\nAgainst the stack with no layer, Si–O–Si bridges change by −2.0 ± 0.2 a cell, and oxygens on just one Si by +4.2 ± 0.4. Against the blank, whose HfO₂ itself opens about two bridges, they change by +0.0 ± 0.2 and +0.1 ± 0.3.\nThickness added to the stack with no layer: +2.75 ± 0.02 Å. The melt was held 2.79 Å taller, by an assumed 38.4 Å³ for each added cation with its oxygen, so this thickness mostly repeats an input.\nGap of the whole slab: 4.80 ± 0.05 eV, against 5.10 in the blank. It is r²SCAN's mean of 3.78 eV, plus the 1.02 eV that HSE06 adds in 4 of the cells.\nIn r²SCAN the highest filled state lies 94% on O, with 32% in the two unmelted outer layers. In r²SCAN the lowest empty state lies 50% on O, 23% on Hf, 13% on La, 9% on Si, with 48% in the two unmelted outer layers. A state's shares are as our DFT code divides it among the atoms, and another division would give other shares.\nEnergy to take in a cation from La₂O₃ (space group 164, relaxed in r²SCAN in VASP) and SrO (space group 225, relaxed in r²SCAN in VASP): −0.78 ± 0.03 eV. It includes what the fast quench leaves in the glass.\nr²SCAN's root mean square force on the melted atoms was 0.23 eV/Å before it relaxed them. The largest force left in a cell has a median of 0.10 eV/Å, and is at most 0.91.", "run_times": ["melt and quench of 2 cells with the learned potential PET-MAD, 64 runs (162 atoms): 2,197 to 5,242 s each on 4 vCPUs (AMD EPYC, Intel Xeon).", "r²SCAN relaxation in our DFT code, 128 runs (162 atoms): 117 to 1,333 s each on 16 vCPUs (AMD EPYC, Intel Xeon).", "HSE06 single point in our DFT code, 4 runs (162 atoms): 443 to 691 s each on 16 vCPUs (AMD EPYC)."]}